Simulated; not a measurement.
{"formula": "ScMoC2", "space_group": "R-3m", "property": "electric field gradients and quadrupole couplings", "method": {"name": "r²SCAN", "program": "dft", "known_error": "In our tests on 74 crystals, 83 quadrupole couplings of various elements lay typically 10% from the measured ones, and within 25% four times in five, though small ones can be far off."}, "notes": ["The gradients are for atoms at rest. Vzz is the tensor's principal value of largest size. A coupling is the size of eQVzz/h, for the isotope's tabulated quadrupole moment Q (Stone, IAEA, INDC(NDS)-0833, 2021)."], "caution": "Some of these results are doubtful; see the notes after them.", "values": {"sites": {"Sc": {"Vzz_1e21_V_per_m2": 0.9, "asymmetry": 0.0, "Vzz_axis": "along c", "isotope": "45Sc", "quadrupole_coupling_size_MHz": 4.8, "highest_NQR_line_MHz": 1.03}, "Mo": {"Vzz_1e21_V_per_m2": -8.76, "asymmetry": 0.0, "isotope": "95Mo", "quadrupole_coupling_size_MHz": 4.66, "highest_NQR_line_MHz": 1.4}, "C": {"Vzz_1e21_V_per_m2": -0.7, "asymmetry": 0.0}}}, "structure": {"cell": {"a": 3.119, "c": 15.798}, "sites": [["Sc", "3a", 0, 0, 0], ["Mo", "3b", 0, 0, 0.5], ["C", "6c", 0, 0, 0.2442]], "relaxed_in": "r²SCAN", "starting_structure": "a calculated one from the Alexandria database"}, "ground_state": {"method": "r²SCAN", "program": "dft", "energy_above_hull_meV_per_atom": 17, "magnetic_order": "none"}, "notes_on_the_results": {"notes": ["At Mo and C, a coarser mesh of k-points may change the gradient by up to a quarter, or by 0.04 × 10²¹ V/m² where it is small.", "The remaining notes are on the crystal's structure and ground state.", "Another structure of this formula, one built by analogy with a form of ScCrC₂, in space group P6_3/mmc, lies 11 meV per atom below the crystal."]}, "run_times": {"this_property": ["r²SCAN single point with electric field gradients (4 atoms, 23,328 k-points): 13 s on 16 vCPUs (AMD EPYC).", "r²SCAN single point with electric field gradients (4 atoms, 8,788 k-points): 15 s on 4 vCPUs (AMD EPYC).", "Together these used 4.5 vCPU-minutes."]}}